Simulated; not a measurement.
{"material": "amorphous Ge₄₄S₂₃Te₂₂Se₁₁", "family": "selector and phase-change alloys", "design": {"base": "Ge", "second": "Te", "second_percent": 22, "third": "S", "third_percent": 23, "fourth": "Se", "fourth_percent": 11}, "nominal_atomic_percent": {"Ge": 44.0, "S": 23.0, "Se": 11.0, "Te": 22.0}, "method": "One cell of this glass, which learned potentials quenched from the melt and DFT then relaxed. One cell's values scatter about the glass's. The melts were cooled under a load, which was chosen to bring six trial glasses near their measured densities. So fast a quench leaves more disorder than a real glass has, and the composition may really crystallise or unmix. VASP then calculated the cells in r²SCAN+rVV10 at one k-point, without spin. A cell counts as relaxed if no force is over 0.15 eV/Å. A learned potential proposes how the ions follow a strain or a field, and directions in which it slides are pinned. That can leave one cell's modulus a fifth too high. The moduli are Voigt's averages, an upper bound. Neighbours are counted within 0.4 Å of the sum of their covalent radii but not across four-membered rings, and their means are over the atoms. The mean bond length averages each kind of bond's median. The formation energy is from the elements' crystals and molecules, whose runs had their own cutoff and k-meshes, with no correction. The electrons' responses are plain r²SCAN's. The spectrum is of independent electrons on a finer mesh, with the empty bands raised by HSE06's shift. Tauc's line is fitted where α is 100,000 to 400,000 per cm. The index is at 1550 nm, from that spectrum alone. The index leaves out the defects' absorption, below the Tauc gap or under 0.25 eV in r²SCAN. A nearly gapless cell's index can be a fifth from the others'.", "check_against_measurements": {"summary": "Against measurements on chalcogenide films and glasses, this method's mean error, and its root-mean-square error in a change, were: density 3% low and 4% (32 cases, and 1 with no value); Young's modulus 14% low and 20% (32 cases); index 7% high and 11% (18 cases); dielectric constant κ 4% high and 24% (8 cases, and 2 with no value); Tauc gap 22% low and 29% (27 cases). Over amorphous materials of all sorts, they were 1% high and 2% for 50 bond lengths, and 1% high and 13% for 53 coordination numbers. Between like materials the Tauc gap did no better than predicting no change. There were too few cases to judge dielectric constant κ. No formation energy or thermal conductivity was compared.", "properties": {"density": {"bar": "met", "least_change_taken_as_resolved": "10%"}, "Young's modulus": {"bar": "missed, with an error in a change of 20%, against a bar of 13% and 44% for predicting no change", "least_change_taken_as_resolved": "22%"}, "refractive index": {"bar": "missed, with an error in a change of 11%, against a bar of 3.5% and 22% for predicting no change", "least_change_taken_as_resolved": "13%"}, "mean bond length": {"bar": "missed, with an error in a change of 2.7% among films, against a bar of 2% and 22% for predicting no change", "least_change_taken_as_resolved": "4%"}, "mean coordination number": {"bar": "missed, with an error in a change of 13% (15% among films), against a bar of 10% and 69% for predicting no change", "least_change_taken_as_resolved": "17%"}}, "failed": {"Tauc gap, between like materials": "an error in a change of 29%, against a bar of 9% and 24% for predicting no change"}}, "atoms_in_the_cell": {"Ge": 44, "S": 23, "Se": 11, "Te": 22}, "density_g_per_cm3": 4.493, "youngs_modulus_gpa": 22.024, "mean_coordination": 2.82, "mean_bond_length_angstrom": 2.478, "formation_energy_ev_per_atom": -0.083, "static_dielectric_constant": 17.904, "refractive_index": 3.517, "tauc_gap_ev": 0.803, "bulk_modulus_gpa": 17.918, "shear_modulus_gpa": 8.503, "electronic_dielectric_constant": 10.295, "hse06_gap_between_levels_at_gamma_ev": 0.865, "failures": [], "structure_from_the_learned_potential": {"cubic_cell_side_angstrom": 14.057, "positions_angstrom": {"Ge": [[4.602, 10.266, 5.472], [0.382, 9.1, 11.574], [9.977, 0.995, 7.545], [4.304, 0.853, 4.815], [1.263, 12.547, 10.687], [11.675, 12.478, 3.363], [8.957, 10.385, 8.118], [6.731, 6.742, 9.876], [0.528, 5.973, 13.629], [11.115, 9.701, 5.866], [0.316, 0.899, 4.709], [6.992, 4.49, 8.88], [9.642, 5.096, 2.968], [0.172, 13.951, 1.37], [12.136, 1.786, 10.12], [3.4, 4.58, 7.244], [7.036, 0.774, 3.614], [2.507, 10.381, 0.243], [8.764, 5.761, 13.264], [7.299, 11.163, 6.332], [12.577, 10.865, 8.61], [8.943, 3.153, 1.652], [8.584, 0.152, 10.707], [9.63, 9.96, 10.61], [3.998, 9.417, 1.972], [1.401, 2.693, 6.926], [11.118, 0.778, 4.141], [3.961, 3.532, 10.547], [4.285, 7.518, 7.62], [0.679, 7.712, 1.47], [2.282, 12.657, 7.129], [5.562, 12.899, 11.218], [0.197, 5.039, 10.188], [6.842, 11.605, 2.798], [5.875, 4.488, 3.202], [1.991, 0.039, 12.468], [4.653, 6.259, 1.884], [8.957, 4.582, 7.137], [2.43, 3.276, 2.61], [11.344, 4.342, 8.367], [12.635, 7.997, 8.749], [6.266, 5.304, 12.898], [9.743, 12.644, 13.452], [13.247, 5.119, 3.007]], "S": [[10.716, 11.607, 7.104], [4.263, 3.316, 4.307], [11.414, 4.478, 4.183], [13.002, 1.459, 2.813], [6.0, 8.536, 8.673], [3.984, 11.113, 3.498], [6.121, 13.583, 1.92], [3.082, 0.91, 6.919], [13.922, 11.269, 11.899], [2.911, 7.536, 2.794], [5.235, 12.001, 6.746], [13.282, 4.512, 0.886], [9.592, 1.952, 9.786], [5.503, 7.002, 11.687], [6.903, 13.632, 9.399], [12.079, 2.224, 7.718], [6.588, 9.312, 5.2], [8.718, 2.478, 6.344], [0.708, 8.734, 9.415], [6.673, 3.076, 1.61], [4.804, 6.002, 6.075], [3.092, 6.161, 8.926], [12.026, 4.15, 10.615]], "Se": [[1.03, 4.383, 4.304], [0.537, 10.084, 1.499], [0.432, 1.457, 13.504], [3.134, 12.649, 0.033], [13.346, 9.358, 6.655], [2.321, 0.775, 3.213], [5.089, 3.075, 8.267], [8.221, 12.704, 4.709], [13.224, 7.458, 3.274], [9.423, 0.915, 2.316], [2.874, 9.1, 6.545]], "Te": [[9.87, 7.062, 1.257], [9.25, 6.774, 10.799], [1.324, 2.608, 9.705], [9.961, 3.448, 13.379], [7.707, 5.688, 4.637], [6.894, 3.359, 11.262], [12.036, 12.362, 0.7], [9.512, 8.027, 7.003], [6.264, 8.256, 1.437], [3.914, 4.745, 13.987], [12.613, 7.733, 12.779], [10.64, 12.573, 10.91], [4.248, 1.255, 12.043], [14.013, 12.244, 4.54], [7.653, 0.221, 13.137], [13.985, 13.256, 8.502], [10.64, 10.076, 3.388], [7.211, 10.31, 11.687], [13.507, 5.636, 7.546], [3.411, 11.716, 9.525], [8.742, 10.288, 13.972], [2.795, 8.695, 12.404]]}}, "structure_relaxed_by_dft": {"cubic_cell_side_angstrom": 14.115, "positions_angstrom": {"Ge": [[4.57, 10.351, 5.403], [0.399, 9.085, 11.611], [9.898, 0.956, 7.501], [4.367, 0.847, 4.964], [1.255, 12.527, 10.701], [11.814, 12.382, 3.45], [8.74, 10.661, 8.352], [6.729, 6.795, 9.892], [0.554, 6.004, 13.669], [10.997, 9.751, 6.123], [0.399, 0.812, 4.756], [6.963, 4.525, 8.885], [9.794, 5.033, 2.841], [0.258, 13.852, 1.372], [12.03, 1.762, 10.064], [3.433, 4.629, 7.111], [7.056, 0.764, 3.652], [2.544, 10.432, 0.191], [8.842, 5.729, 13.229], [7.258, 11.31, 6.336], [12.526, 10.879, 8.843], [9.068, 3.079, 1.544], [8.63, 0.067, 10.796], [9.604, 10.195, 10.845], [4.023, 9.51, 1.96], [1.348, 2.724, 6.817], [11.196, 0.643, 4.16], [3.863, 3.584, 10.489], [4.328, 7.572, 7.615], [0.83, 7.657, 1.516], [2.17, 12.644, 7.188], [5.681, 12.942, 11.459], [0.121, 5.03, 10.136], [6.991, 11.694, 2.647], [6.003, 4.527, 3.101], [1.852, 0.034, 12.437], [4.748, 6.323, 1.875], [8.917, 4.582, 7.114], [2.565, 3.164, 2.552], [11.342, 4.317, 8.265], [12.705, 7.886, 8.851], [6.335, 5.344, 12.915], [10.115, 13.553, 13.853], [13.397, 5.1, 2.981]], "S": [[10.658, 11.675, 7.336], [4.406, 3.354, 4.234], [11.534, 4.46, 4.132], [13.11, 1.3, 2.888], [5.956, 8.633, 8.779], [3.785, 11.159, 3.486], [6.089, 13.682, 1.957], [3.011, 0.91, 6.95], [14.0, 11.254, 11.969], [2.988, 7.583, 2.777], [5.157, 12.157, 6.607], [13.444, 4.476, 0.862], [9.54, 1.893, 9.758], [5.545, 7.057, 11.73], [7.011, 13.426, 9.493], [12.032, 2.169, 7.64], [6.574, 9.41, 5.244], [8.647, 2.467, 6.317], [0.705, 8.742, 9.439], [6.8, 3.152, 1.459], [5.005, 6.065, 6.13], [3.053, 6.211, 8.823], [12.009, 4.144, 10.537]], "Se": [[1.166, 4.38, 4.221], [0.624, 10.025, 1.491], [0.054, 1.171, 13.439], [3.125, 12.716, 14.051], [13.244, 9.401, 6.824], [2.478, 0.687, 3.299], [5.057, 3.093, 8.236], [8.31, 12.78, 4.67], [13.382, 7.428, 3.295], [9.505, 0.808, 2.252], [2.898, 9.113, 6.491]], "Te": [[9.997, 7.022, 1.106], [9.279, 6.808, 10.792], [1.27, 2.633, 9.625], [10.042, 3.386, 13.302], [7.877, 5.685, 4.5], [6.84, 3.381, 11.278], [12.283, 12.156, 0.887], [9.29, 8.221, 7.291], [6.34, 8.359, 1.555], [4.007, 4.776, 14.034], [12.662, 7.779, 12.827], [10.758, 12.674, 11.144], [4.074, 1.335, 12.039], [0.035, 12.208, 4.663], [7.459, 0.346, 13.078], [13.959, 13.261, 8.596], [10.616, 10.023, 3.628], [7.386, 10.5, 12.351], [13.547, 5.653, 7.451], [3.378, 11.769, 9.5], [9.036, 11.1, 0.41], [2.831, 8.717, 12.424]]}}, "run_times": ["melt and quench on a learned NEP in LAMMPS, and an anneal on PET-MAD-S 1.6, 6 runs (100 atoms): 1,061 to 1,285 s each on 4 vCPUs (AMD EPYC).", "r²SCAN+rVV10 relaxation in VASP, 6 runs (100 atoms): 367 to 981 s each on 16 vCPUs (AMD EPYC, Intel Xeon).", "r²SCAN response to a field in VASP, with no result: 70 s on 16 vCPUs (AMD EPYC).", "r²SCAN+rVV10 elastic constants in VASP, 6 runs (100 atoms): 607 to 1,147 s each on 16 vCPUs (AMD EPYC, Intel Xeon).", "HSE06 levels in VASP, 4 runs (100 atoms): 148 to 304 s each on 16 vCPUs (AMD EPYC, Intel Xeon).", "r²SCAN optical spectrum in VASP, 4 runs (100 atoms): 349 to 704 s each on 16 vCPUs (AMD EPYC, Intel Xeon).", "r²SCAN response to a field in VASP, 3 runs (100 atoms): 2,184 to 3,072 s each on 16 vCPUs (AMD EPYC, Intel Xeon).", "r²SCAN+rVV10 force constants in VASP, 3 runs (100 atoms): 460 to 693 s each on 16 vCPUs (AMD EPYC, Intel Xeon)."]}